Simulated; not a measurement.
{"formula": "Rb5Co2O4", "space_group": "P-1", "property": "altermagnetism and spin splitting", "method": {"name": "r²SCAN", "program": "dft", "known_error": "Its classing of a given order agreed with a second analysis for all 137 antiferromagnets in our tests, so it is as sure as the calculated order and structure."}, "notes": ["The remaining notes are on the crystal's structure and ground state.", "r²SCAN can choose the wrong magnetic order, or give one to a crystal that really has none.", "r²SCAN puts the magnetic metals Cr, Fe and Co too low in energy beside many of their compounds, so this crystal's energy above the hull may be too high."], "caution": "The crystal's structure or ground state is in some doubt; see the notes after the results.", "values": {"is_altermagnet": false, "largest_spin_moment_within_a_sphere_μB": 2.14}, "structure": {"cell": {"a": 6.932, "b": 9.193, "c": 9.569, "alpha": 62.03, "beta": 90, "gamma": 71.86}, "sites": [["Rb", "2i", 0.0989, 0.1692, 0.2215], ["Rb", "2i", 0.0985, 0.5607, 0.2223], ["Rb", "2i", 0.2664, 0.9513, 0.9762], ["Rb", "2i", 0.384, 0.3559, 0.6362], ["Rb", "2i", 0.3765, 0.8342, 0.6146], ["Co", "2i", 0.0171, 0.2078, 0.5791], ["Co", "2i", 0.39, 0.4248, 0.971], ["O", "2i", 0.1838, 0.8027, 0.3082], ["O", "2i", 0.2312, 0.2076, 0.4808], ["O", "2i", 0.3167, 0.2663, 0.9558], ["O", "2i", 0.3143, 0.6441, 0.9489]], "relaxed_in": "r²SCAN", "starting_structure": "a calculated one from the Materials Project"}, "ground_state": {"method": "r²SCAN", "program": "dft", "energy_above_hull_meV_per_atom": 4, "magnetic_order": "antiferromagnetic"}, "notes_on_the_results": {"notes": ["In the calculated order, spins are opposed in all of the Co2–Co2 pairs at 2.56 Å. An element's sites are numbered as they come in the structure. The real crystal's pattern can be another.", "It isn't an altermagnet, since an inversion takes one spin's atoms to the other's, which makes the two spins' bands the same at every k-point. None of the orders that were searched is one.", "The remaining notes are on the crystal's structure and ground state.", "Without a U, the gap in r²SCAN of a compound with moments on an open d shell can be several times too narrow."]}}